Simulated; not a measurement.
{"formula": "ScTe3", "space_group": "P2_1/m", "property": "orbital make-up of the electronic states", "method": {"name": "r²SCAN+rVV10, with Löwdin's projections of the states", "program": "our DFT code", "known_error": "In our tests on 61 crystals, our DFT code and VASP agreed within 0.05 eV on a centre and 1 point on a share nine times in ten, but another choice of orbitals often changes a share by 10 to 60% of itself, and typically moves a centre by 0.1 eV, or by 0.3 for an early metal's d and 0.7 for a metal's p."}, "notes": ["Our DFT code projects the states on free atoms' orbitals, made orthogonal by Löwdin's method, and our own script averages over energy, so counts and shares are approximate.", "A shell's centre is the mean energy of the middle 80% of its filled states, over all its element's atoms, and its marks are the means around their 10% and 90% points. Its count includes its share of the bonds, so a formally empty shell has one too.", "Energies are from the Fermi level, and states are counted down to −17 eV. A shell may have gaps between its marks, so its centre is a mean and needn't be a level. Weight in a distant band can pull a mark far out, and the centre too.", "Densities of states are of both spins, and are converged to about 5%, except beside narrow peaks and in dips. Those at the Fermi level are averaged over about 0.1 eV, so beside a steep edge they take in its tail.", "The rest of the states lies in shells that aren't named, such as most elements' outer s, or in no orbital, as between the atoms. Most metals' empty p shells aren't projected on, so their neighbours' counts and shares take in part of that weight.", "The d shell of Sc is wide enough to take in part of the neighbours' states, so its weight in the filled states and at the Fermi level can be too high.", "These states are calculated without spin–orbit coupling, which would split Te 5p."], "caution": "The crystal's structure or ground state is in some doubt; see the notes after the results.", "values": {"filled_shells": {"Sc 3d": {"electrons_per_atom": 1.8, "centre_eV": -1.84, "lower_mark_eV": null, "upper_mark_eV": -0.5}, "Te 5s": {"electrons_per_atom": 1.9, "centre_eV": -10.88, "lower_mark_eV": -12.7, "upper_mark_eV": -7.5}, "Te 5p": {"electrons_per_atom": 4.3, "centre_eV": -2.46, "lower_mark_eV": -4.9, "upper_mark_eV": -0.7}}, "states_at_the_fermi_level_per_eV_per_atom": 0.29, "mean_states_per_eV_per_atom_in_ranges_from_the_fermi_level": {"−1.5 to 0 eV": 0.85, "−0.3 to 0 eV": 0.38, "0 to 0.3 eV": 0.28, "0 to 1.5 eV": 0.3}, "shares_at_the_fermi_level_percent": {"Te 5p": 75, "Sc 3d": 22, "Te 5s": 1, "the rest": 2}, "states_at_the_fermi_level_per_eV_per_atom_of_its_element": {"Sc 3d": 0.26, "Te 5s": 0.004, "Te 5p": 0.29}}, "structure": {"cell": {"a": 5.986, "b": 3.756, "c": 10.731, "beta": 97.5}, "sites": [["Sc", "2e", 0.2166, 0.25, 0.3465], ["Te", "2e", 0.0683, 0.25, 0.8199], ["Te", "2e", 0.6233, 0.25, 0.8482], ["Te", "2e", 0.7303, 0.25, 0.4445]], "relaxed_in": "r²SCAN+rVV10", "starting_structure": "a calculated one from the Alexandria database"}, "ground_state": {"method": "r²SCAN+rVV10", "program": "our DFT code", "energy_above_hull_meV_per_atom": 99, "magnetic_order": "none"}, "notes_on_the_results": {"notes": ["Part of Sc 3d lies far down, among the s bands, which pull its lower mark down to −7.1 eV, so that isn't given as a value.", "Within 1.5 eV of the Fermi level the density of states, per eV and atom and averaged over about 0.1 eV, is highest (1.30) at −0.80 eV. Within 1.5 eV of the Fermi level it is lowest (0.21) at +1.15 eV.", "The remaining notes are on the crystal's structure and ground state.", "Another structure of this formula, one built by analogy with a form of LuTe₃, in space group Cmcm, lies 10 meV per atom below the crystal."]}, "run_times": {"this_property": ["Our DFT code, r²SCAN+rVV10 single point with density of states (8 atoms, 240 k-points, 1,386-point k-mesh for the density of states): 38 s on 16 vCPUs (AMD EPYC)."]}}